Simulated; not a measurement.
{"formula": "SrAu4In2Al", "space_group": "R-3m", "property": "electric field gradients and quadrupole couplings", "method": {"name": "r²SCAN", "program": "dft", "known_error": "These runs use's own PAW data, which differ from the ground state's."}, "notes": ["The gradients are for atoms at rest. Vzz is the tensor's principal value of largest size. A coupling is the size of eQVzz/h, for the isotope's tabulated quadrupole moment Q (Stone, IAEA, INDC(NDS)-0833, 2021). A site's number counts its element's sites in the structure's order.", "Spin–orbit coupling is left out, which can move the gradients at and beside Au and In. In our tests it moved some heavy elements' by next to nothing, and Bi's in Bi₂Se₃ by over half."], "caution": "Some of these results are doubtful; see the notes after them.", "values": {"sites": {"Sr": {"Vzz_1e21_V_per_m2": -0.26, "asymmetry": 0.0, "isotope": "87Sr", "quadrupole_coupling_size_MHz": 1.94, "highest_NQR_line_MHz": 0.323}, "Au1": {"Vzz_1e21_V_per_m2": 6.52, "asymmetry": 0.0, "Vzz_axis": "along c (towards a neighbouring In)", "isotope": "197Au", "quadrupole_coupling_size_MHz": 86.2, "highest_NQR_line_MHz": 43.1}, "Au2": {"Vzz_1e21_V_per_m2": 12.1, "asymmetry": 0.0, "Vzz_axis": "along c (towards a neighbouring Al)", "isotope": "197Au", "quadrupole_coupling_size_MHz": 160, "highest_NQR_line_MHz": 80.2}, "In": {"Vzz_1e21_V_per_m2": 6.73, "asymmetry": 0.0, "isotope": "115In", "quadrupole_coupling_size_MHz": 126, "highest_NQR_line_MHz": 20.9}, "Al": {"Vzz_1e21_V_per_m2": 0.96, "asymmetry": 0.0, "isotope": "27Al", "quadrupole_coupling_size_MHz": 3.42, "highest_NQR_line_MHz": 1.02}}}, "structure": {"cell": {"a": 4.628, "c": 28.523}, "sites": [["Sr", "3a", 0, 0, 0], ["Au", "6c", 0, 0, 0.1452], ["Au", "6c", 0, 0, 0.4044], ["In", "6c", 0, 0, 0.2475], ["Al", "3b", 0, 0, 0.5]], "relaxed_in": "r²SCAN", "starting_structure": "a calculated one from the Alexandria database"}, "ground_state": {"method": "r²SCAN", "program": "dft", "energy_above_hull_meV_per_atom": 97, "magnetic_order": "none"}, "notes_on_the_results": {"notes": ["By Löwdin's projections in the DFT code, Au1's d orbitals hold 9.65 electrons, and dxy + dx²−y² − (dxz + dyz)/2 − dz² is −0.04, with z along the axis of Vzz; Au2's d orbitals hold 9.66 electrons, and dxy + dx²−y² − (dxz + dyz)/2 − dz² is 0.00, with z along the axis of Vzz. These counts move charge from anions to cations, so they compare only between sites with like neighbours, and to about 0.03 electron. A positive imbalance makes Vzz more positive, but uneven p orbitals, which aren't counted, often outweigh it.", "The gradient at Au1 and Au2 is less sure than the known error says. Those of linear gold(I) were 11 to 38% too small, and those of square-planar gold(III) up to 1.9 mm/s off, most of all where the measured one is near zero.", "At Sr, In and Al, a coarser mesh of k-points may change the gradient by up to a quarter, or by 0.04 × 10²¹ V/m² where it is small."]}, "run_times": {"this_property": ["r²SCAN single point with electric field gradients (8 atoms, 2,700 k-points): 2.1 min on 4 vCPUs (Intel Xeon).", "r²SCAN single point with electric field gradients on a coarser k-mesh as a check (8 atoms, 1,323 k-points): 26 s on 4 vCPUs (Intel Xeon).", "r²SCAN single point (8 atoms, 578 k-points): 23 s on 4 vCPUs (AMD EPYC).", "Together these used 12 vCPU-minutes."]}}